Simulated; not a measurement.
{"formula": "ScAg2Zn9", "space_group": "R-3m", "property": "Bader charges", "method": {"name": "r²SCAN, with Bader's analysis of the density", "program": "our DFT code", "known_error": "In our tests on over 100 crystals, our DFT code's and VASP's mean charges of an element differed by 0.01 e in the median, and by about 0.3 e at most, in perchlorates, where our DFT code's match a calculation with all the electrons."}, "notes": ["Sites are numbered by element in the order of the structure's list, and are given only where an element's atoms differ by 0.05 e or more.", "A Bader charge is not an oxidation state: in a salt it's usually smaller, and in an alloy it also counts how the atoms share the space.", "Our own script averages the atoms' charges, and gives any maximum of the density on a bond between two like atoms of a non-metal or metalloid to those atoms.", "Electrons between the atoms, as in an electride, count as an atom's unless the density has a maximum there."], "structure": {"cell": {"a": 5.08, "c": 24.614}, "sites": [["Sc", "3a", 0, 0, 0], ["Ag", "6c", 0, 0, 0.138], ["Zn", "3b", 0, 0, 0.5], ["Zn", "6c", 0, 0, 0.3333], ["Zn", "18h", 0.1645, 0.8355, 0.2481]], "relaxed_in": "r²SCAN", "starting_structure": "a calculated one from the Alexandria database"}, "values": {"mean_charges_e": {"Sc": 1.54, "Ag": -0.17, "Zn": -0.13}, "charges_of_unlike_sites_e": {"Zn1": 0.04, "Zn2": -0.37, "Zn3": -0.08}, "mean_basin_volumes_Å3": {"Sc": 12.6, "Ag": 19.3, "Zn": 14.7}}, "ground_state": {"method": "r²SCAN", "program": "our DFT code", "energy_above_hull_meV_per_atom": 25, "magnetic_order": "none"}, "run_times": {"this_property": ["Our DFT code, r²SCAN single point with Bader charges (12 atoms, 500 k-points): 36 s on 4 vCPUs (AMD EPYC)."]}}